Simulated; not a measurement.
{"formula": "Sr3BN3", "space_group": "P4/mmm", "property": "relaxed structure and formation energy", "method": {"name": "r²SCAN", "program": "dft", "known_error": "On compounds other than oxides and halides in our tests, it missed measured formation enthalpies by 0.06 eV per atom and volumes by 1.6% on average. Its competing phases and elements may have used one too. Put on one zero, their energies agreed within 0.13 meV per atom in nine of ten, but about one magnetic run in fifty ended in another state."}, "notes": ["A learned potential took the relaxation's first steps, and DFT finished it. No distortion of lower symmetry was looked for, except any that an order of spins or orbitals brings, so the crystal may be unstable against one.", "The hull is built from a list of measured and predicted phases of these elements, in the same method. Most of those were relaxed by a learned potential and then loosely by DFT, which in a few left the potential's cell as it was.", "A label such as Sr1 counts that element's sites, in the structure's order.", "The formation energy is relative to fcc Sr (ferromagnetic in r²SCAN, unlike the real metal; the moments lower that metal by about 8 meV per Sr atom), α-rhombohedral B and N₂ molecules."], "values": {"formation_energy_eV_per_atom": -1.109, "energy_above_hull_meV_per_atom": 0, "cohesive_energy_eV_per_atom": 4.82, "band_gap_eV": 0.88, "gap_is_direct": false, "least_direct_gap_eV": 0.89, "density_g_per_cm3": 4.27, "volume_Å3_per_atom": 17.55, "magnetic_order": "none", "dimensions_of_bonding": 3, "is_polar": false, "nearest_neighbours_Å": {"B–N": 1.35, "Sr–N": 2.4}, "neighbours": {"Sr1": "6 N (4 at 2.70 and 2 at 2.85 Å) [SrN₆ octahedron]", "Sr2": "5 N (1 at 2.40 and 4 at 2.74 Å) [SrN₅ square pyramid]", "B": "2 N at 1.35 Å (180° apart)", "N1": "6 Sr (2 at 2.40 and 4 at 2.70 Å, the nearest two 180° apart)", "N2": "1 B at 1.35 Å and 5 Sr (4 at 2.74 and 1 at 2.85 Å)"}, "shortest_distances_of_other_pairs_Å": {"Sr–Sr": 3.6}, "lowest_mixture_of_other_formulas": [{"formula": "Sr3B2N4", "space_group": "P2_12_12_1", "share_of_atoms": 0.643, "formation_energy_eV_per_atom": -1.288, "structure_is_from": "OQMD"}, {"formula": "Sr2N", "space_group": "R-3m", "share_of_atoms": 0.214, "formation_energy_eV_per_atom": -0.683, "structure_is_from": "the Materials Project"}, {"formula": "SrN", "space_group": "C2/m", "share_of_atoms": 0.143, "formation_energy_eV_per_atom": -0.679, "structure_is_from": "the Materials Project"}], "energy_above_that_mixture_meV_per_atom": -38}, "structure": {"cell": {"a": 3.825, "c": 8.395}, "sites": [["Sr", "1a", 0, 0, 0], ["Sr", "2h", 0.5, 0.5, 0.2858], ["B", "1b", 0, 0, 0.5], ["N", "1c", 0.5, 0.5, 0], ["N", "2g", 0, 0, 0.3392]], "relaxed_in": "r²SCAN", "before_relaxation": {"source": "a calculated one from the Open Quantum Materials Database", "space_group": "P4/mmm", "cell": {"a": 3.805, "c": 8.406}, "sites": [["Sr", "1a", 0, 0, 0], ["Sr", "2h", 0.5, 0.5, 0.2863], ["B", "1b", 0, 0, 0.5], ["N", "1c", 0.5, 0.5, 0], ["N", "2g", 0, 0, 0.3388]]}}, "notes_on_the_results": {"notes": ["Through its 6 N, Sr1 shares edges with 12 Sr, and corners with 4 Sr (Sr–N–Sr 180°). Through its 5 N, Sr2 shares edges with 8 Sr, and corners with 5 Sr (Sr–N–Sr 161 to 180°). That count leaves out B.", "Learned potentials relaxed some other structures of this formula and put them higher, and DFT didn't calculate them. The nearest is in space group P6_3/m, and is estimated to lie about 135 meV per atom higher.", "The relaxed crystal is itself among the listed phases, one built by analogy with a form of Ca₃BN₃.", "No moments survive from a start with parallel spins.", "The band gap is indirect, from Z to Γ. The least direct gap lies at Γ.", "At its size, the gap in r²SCAN is typically 20 to 40% too narrow, by our tests, and can be under half the real one."]}, "run_times": {"relaxation_and_ground_state": ["The learned potential PET-MAD, first guess at the structure, which DFT may not use (7 atoms): 15 s on 4 vCPUs (AMD EPYC).", "r²SCAN single point, 2 runs (7 atoms): 7 s (294 k-points) and 8 s (72 k-points, spin-polarised) on 4 vCPUs (Intel Xeon).", "r²SCAN relaxation (7 atoms, 144 k-points, 4 steps): 9 s on 4 vCPUs (AMD EPYC).", "r²SCAN single point with band energies, 2 runs (7 atoms, 192 k-points): 6 s (bands at 6 k-points) and 12 s (bands at 122 k-points) on 4 vCPUs (AMD EPYC).", "Together these used 3.8 vCPU-minutes."]}}